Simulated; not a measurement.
{"material": "amorphous SiO₂/largely crystalline HfO₂ with an oxide layer of 75% Zr and 25% Dy", "family": "dipole layers between amorphous silica and largely crystalline hafnia", "design": {"dopant": "Dy", "codopant": "Zr", "share": 75}, "added_cations_1e14_per_cm2": {"Dy": 1.81, "Zr": 5.44}, "method": "Learned potentials made this structure. NEP89 quenched the two films, and PET-MAD relaxed them, and then, with every mass set to 25 u, melted the middle of the stack at 5000 K, held it at 3200 K for 4.5 ps, cooled it to 1400 K in 9 ps and then to 100 K, and relaxed it. r²SCAN in our DFT code at 500 eV (PAW, Γ point, dipole correction) then relaxed it for up to 12 steps, towards 0.12 eV/Å. Atoms tagged 0 stayed where the potentials put them, and those tagged 2 moved as one body. The undoped stacks' and crystalline oxides' values were calculated beforehand in our DFT code, with the same PAW files. A threshold shift is the vacuum step of a blank, which is the same stack with a layer of HfO₂, less this stack's. The learned potential is poor for open 4f shells, so it melted Y in place of Dy, and only the DFT relaxation tells the two apart. There Dy is trivalent, with its 4f electrons held in the core, so their levels are left out of the gap.", "check_against_measurements": "This method missed its check: for six elements, differences between mean shifts were 0.32 V off, where 0.25 was allowed and predicting no change gives 0.44. That supports a large change's direction, and not its size. The other quantities are unchecked. Measured with Dy alone, in other stacks: about −0.25 V from a 1 nm cap, of which an unknown share reached the interface (Van Elshocht et al., Journal of Vacuum Science and Technology B 27, 209, 2009). No measured shift was compared for Zr.", "limits": "There is no silicon channel, gate metal or fixed charge, and the layer was put at the interface by hand. The potentials have no explicit long-range electrostatics. PET-MAD's energies favour large dipoles more than r²SCAN's do, so it probably exaggerates differences between layers. The slab's free faces can set its gap. The melt's height is fixed by an assumed volume for each oxide, which the added thickness mostly repeats.", "note": "This is one small glass. Its step scatters from glass to glass by 0.6 to 1.2 V, depending on the layer, so only the mean of many is a prediction. A state's shares are as our DFT code divides it among the atoms, and another division would give other shares.", "caution": "Some of these results are doubtful; see the notes after them.", "zero_of_the_shifts": "The blank only adds HfO₂ to HfO₂, which should shift nothing, yet its vacuum step lies 0.26 ± 0.05 V from that of the stack with no layer, for an unknown cause. So the zero of these shifts is unsure by about that much, and those from the blank were mostly more negative than the measured ones. This layer's mean shift is negative from the blank and positive from the stack with no layer, so the calculation doesn't show which way it moves a threshold.", "threshold_shift_of_all_cells_V": {"mean": -0.199, "standard_error": 0.063, "cells": 128, "mean_from_the_stack_with_no_layer": 0.065}, "r2SCAN": {"vacuum_step_hafnia_less_silica_eV": -1.039, "slab_gap_eV": 4.405, "highest_filled_state_shares": {"O": 0.96, "Si": 0.0, "Hf": 0.04, "Zr": 0.0, "Dy": 0.0}, "lowest_empty_state_shares": {"O": 0.31, "Si": 0.01, "Hf": 0.03, "Zr": 0.62, "Dy": 0.03}, "threshold_shift_V": -0.587, "largest_force_left_eV_per_angstrom": 0.091, "dopants": {"Dy": {"effective_coordination_number": 4.54, "oxygen_bond_angstrom": 2.224, "share_of_its_oxygens_on_Si": 0.33, "share_of_its_oxygens_on_Hf": 0.44}, "Zr": {"effective_coordination_number": 5.17, "oxygen_bond_angstrom": 2.067, "share_of_its_oxygens_on_Si": 0.41, "share_of_its_oxygens_on_Hf": 0.52}}, "Si_O_Si_bridges": 41, "oxygens_on_one_Si": 14, "O_O_bonds": 0}, "structure_from_the_learned_potentials": {"cell_angstrom": [10.5, 10.5, 29.0], "elements": "O Si O O O O O O O O O O O Si Si Si O O Si Si O O O O Si Si O Si Si O Si O Si O O O O Si O Si Si O O O Si O O O O O Si O O O O O O O Si O Si O Si O O Si Si Si Si O O O O Hf O O O Hf O O O Hf O O Hf O O Hf Hf O O Hf O O O O Hf O O O O Hf Hf O Hf O Hf Hf O Hf O O O Hf O O Hf O O Hf O O O Hf Hf O Hf O O O O Hf Hf O O Hf O O O O O Hf O O Zr Zr Zr O Dy O O O O O Zr O O Zr O O O Zr Dy O O O O", "tags": "10011000111011110011001000001110011011000111110101101001111000011100110012112122211122112221111112212122222121121222112122112111221221122111222111111111111111111111111", "positions_angstrom": [[3.759, 6.162, 15.344], [8.002, 7.991, 5.968], [7.133, 3.147, 7.339], [8.023, 6.466, 9.45], [2.149, 6.343, 11.028], [8.863, 3.274, 5.431], [6.727, 7.056, 5.581], [1.797, 2.548, 8.418], [0.174, 6.925, 12.803], [3.045, 3.206, 14.284], [2.561, 7.753, 13.518], [3.029, 1.208, 6.504], [5.212, 8.105, 14.17], [6.979, 1.442, 13.8], [0.676, 2.864, 11.833], [3.066, 3.984, 12.882], [7.755, 9.486, 5.306], [6.931, 1.698, 5.082], [5.739, 4.288, 11.477], [2.627, 10.024, 16.192], [6.109, 5.636, 7.714], [7.339, 0.576, 7.442], [0.569, 0.204, 9.138], [2.779, 5.827, 8.32], [5.842, 5.8, 6.127], [6.678, 1.872, 8.209], [9.803, 2.257, 7.887], [6.895, 0.259, 5.884], [4.842, 9.066, 9.403], [2.106, 5.24, 13.401], [1.749, 6.604, 12.592], [10.271, 7.116, 8.099], [10.006, 3.238, 6.568], [0.649, 9.587, 11.625], [7.184, 4.61, 12.152], [5.298, 10.439, 5.886], [5.697, 5.335, 10.202], [6.114, 1.228, 10.89], [10.113, 4.796, 7.014], [2.876, 5.554, 6.72], [8.895, 7.682, 8.757], [7.162, 1.697, 9.729], [6.858, 0.834, 12.29], [5.319, 10.358, 10.362], [3.775, 7.639, 14.708], [2.251, 3.27, 11.673], [8.03, 8.326, 7.553], [9.133, 7.236, 18.37], [1.516, 6.285, 6.135], [6.636, 0.231, 14.922], [0.431, 9.345, 10.067], [4.183, 9.732, 8.052], [5.406, 2.691, 11.145], [0.881, 2.665, 5.919], [4.234, 6.1, 5.996], [9.395, 8.757, 9.846], [4.458, 4.649, 12.409], [3.793, 7.982, 9.99], [2.517, 7.051, 9.581], [3.01, 3.944, 6.526], [10.464, 6.344, 6.675], [6.355, 4.455, 5.312], [4.367, 0.51, 7.089], [0.542, 1.881, 13.112], [1.448, 8.253, 9.385], [6.402, 6.35, 9.148], [2.219, 2.569, 6.838], [7.271, 3.165, 5.726], [0.438, 1.805, 8.976], [6.029, 7.96, 9.168], [9.401, 7.14, 5.669], [5.075, 1.674, 7.992], [7.437, 9.926, 19.977], [9.15, 10.04, 23.49], [3.857, 1.93, 20.26], [0.418, 7.138, 20.198], [5.65, 8.576, 22.097], [9.202, 5.777, 19.79], [2.15, 0.799, 21.91], [2.151, 3.325, 22.098], [7.401, 0.834, 23.866], [7.324, 8.454, 18.524], [3.854, 4.716, 20.081], [8.477, 1.924, 14.206], [7.399, 7.458, 22.386], [3.898, 6.084, 23.858], [5.677, 9.672, 18.152], [3.896, 3.284, 18.66], [2.151, 10.042, 23.491], [3.901, 8.892, 23.918], [9.148, 0.794, 21.907], [5.623, 0.511, 19.777], [7.34, 1.944, 20.179], [5.624, 7.17, 18.338], [5.459, 1.868, 18.287], [7.378, 7.205, 20.224], [7.41, 3.197, 18.545], [3.9, 0.834, 23.861], [2.15, 8.575, 22.099], [3.794, 9.928, 19.866], [5.651, 6.051, 21.905], [2.136, 5.848, 19.752], [3.9, 2.209, 22.391], [9.15, 3.32, 22.102], [5.65, 4.793, 23.487], [7.397, 3.644, 23.916], [3.899, 7.46, 22.388], [0.392, 3.338, 17.901], [7.399, 8.892, 23.913], [2.767, 4.55, 15.791], [7.334, 2.11, 16.706], [0.402, 3.641, 23.916], [0.408, 1.825, 20.35], [5.651, 10.043, 23.49], [9.152, 8.571, 22.098], [0.398, 6.082, 23.866], [9.207, 0.588, 19.794], [3.91, 7.22, 20.233], [9.154, 6.044, 21.906], [2.042, 0.681, 19.746], [2.144, 6.048, 21.908], [3.901, 3.643, 23.916], [9.28, 2.068, 18.424], [0.446, 8.345, 18.232], [0.4, 7.454, 22.392], [8.97, 4.587, 17.841], [5.705, 5.794, 19.824], [0.384, 9.889, 19.661], [0.401, 8.891, 23.918], [7.4, 6.085, 23.858], [8.168, 7.271, 13.706], [2.15, 4.792, 23.49], [7.399, 2.207, 22.392], [0.418, 4.616, 19.576], [2.394, 4.638, 17.922], [0.401, 2.206, 22.39], [5.65, 3.326, 22.096], [0.2, 7.745, 16.339], [5.725, 4.366, 18.378], [2.047, 2.136, 18.319], [5.653, 0.8, 21.909], [9.15, 4.791, 23.49], [0.398, 0.832, 23.862], [8.924, 9.909, 17.857], [8.821, 5.597, 12.799], [7.11, 8.635, 14.684], [10.152, 3.068, 14.479], [8.971, 9.748, 14.806], [0.308, 9.137, 13.71], [7.432, 7.854, 16.428], [7.532, 4.666, 20.054], [0.079, 2.407, 10.425], [3.428, 8.564, 16.041], [2.185, 7.301, 18.338], [3.97, 8.418, 18.518], [8.974, 4.809, 14.583], [3.814, 0.594, 16.149], [5.33, 1.814, 16.067], [4.169, 3.369, 16.576], [0.724, 4.251, 15.999], [2.121, 9.842, 17.774], [8.773, 0.714, 16.248], [9.132, 6.333, 16.257], [10.354, 1.917, 16.157], [1.513, 10.175, 15.098], [5.853, 2.499, 14.212], [10.236, 4.104, 12.395]]}, "structure_after_r2SCAN": {"cell_angstrom": [10.5, 10.5, 29.0], "elements": "O Si O O O O O O O O O O O Si Si Si O O Si Si O O O O Si Si O Si Si O Si O Si O O O O Si O Si Si O O O Si O O O O O Si O O O O O O O Si O Si O Si O O Si Si Si Si O O O O Hf O O O Hf O O O Hf O O Hf O O Hf Hf O O Hf O O O O Hf O O O O Hf Hf O Hf O Hf Hf O Hf O O O Hf O O Hf O O Hf O O O Hf Hf O Hf O O O O Hf Hf O O Hf O O O O O Hf O O Zr Zr Zr O Dy O O O O O Zr O O Zr O O O Zr Dy O O O O", "tags": "10011000111011110011001000001110011011000111110101101001111000011100110012112122211122112221111112212122222121121222112122112111221221122111222111111111111111111111111", "positions_angstrom": [[3.642, 6.064, 15.212], [8.002, 7.991, 5.968], [7.133, 3.147, 7.339], [8.003, 6.481, 9.472], [2.11, 6.261, 10.939], [8.863, 3.274, 5.431], [6.727, 7.056, 5.581], [1.797, 2.548, 8.418], [0.07, 6.811, 12.622], [2.956, 3.095, 14.116], [2.43, 7.645, 13.392], [3.029, 1.208, 6.504], [5.052, 8.025, 13.974], [6.846, 1.38, 13.668], [0.613, 2.813, 11.721], [2.982, 3.903, 12.74], [7.755, 9.486, 5.306], [6.931, 1.698, 5.082], [5.634, 4.246, 11.367], [2.42, 9.918, 15.98], [6.109, 5.636, 7.714], [7.339, 0.576, 7.442], [0.609, 0.153, 9.052], [2.779, 5.827, 8.32], [5.842, 5.8, 6.127], [6.678, 1.872, 8.209], [9.803, 2.257, 7.887], [6.895, 0.259, 5.884], [4.811, 9.046, 9.39], [1.996, 5.135, 13.289], [1.646, 6.503, 12.475], [10.271, 7.116, 8.099], [10.006, 3.238, 6.568], [0.635, 9.555, 11.587], [7.098, 4.498, 12.001], [5.298, 10.439, 5.886], [5.611, 5.359, 10.153], [6.034, 1.213, 10.81], [10.113, 4.796, 7.014], [2.876, 5.554, 6.72], [8.895, 7.682, 8.757], [7.15, 1.691, 9.722], [6.778, 0.772, 12.173], [5.258, 10.338, 10.324], [3.643, 7.531, 14.552], [2.177, 3.227, 11.509], [8.03, 8.326, 7.553], [8.916, 7.077, 18.1], [1.516, 6.285, 6.135], [6.457, 0.158, 14.751], [0.441, 9.332, 10.03], [4.183, 9.732, 8.052], [5.284, 2.659, 11.009], [0.881, 2.665, 5.919], [4.234, 6.1, 5.996], [9.394, 8.761, 9.828], [4.362, 4.614, 12.303], [3.778, 7.958, 9.992], [2.512, 7.031, 9.551], [3.01, 3.944, 6.526], [10.464, 6.344, 6.675], [6.355, 4.455, 5.312], [4.367, 0.51, 7.089], [0.493, 1.862, 13.012], [1.454, 8.237, 9.349], [6.38, 6.36, 9.139], [2.219, 2.569, 6.838], [7.271, 3.165, 5.726], [0.446, 1.751, 8.926], [6.008, 7.96, 9.142], [9.401, 7.14, 5.669], [5.075, 1.674, 7.992], [7.195, 9.71, 19.723], [8.909, 9.798, 23.218], [3.619, 1.701, 19.996], [0.188, 6.94, 19.923], [5.409, 8.334, 21.825], [8.969, 5.59, 19.516], [1.909, 0.557, 21.638], [1.91, 3.082, 21.826], [7.16, 0.591, 23.594], [7.09, 8.27, 18.262], [3.622, 4.507, 19.856], [8.346, 1.833, 14.054], [7.158, 7.216, 22.114], [3.657, 5.842, 23.586], [5.444, 9.477, 17.891], [3.658, 3.092, 18.439], [1.91, 9.799, 23.219], [3.66, 8.65, 23.646], [8.907, 0.552, 21.635], [5.378, 0.302, 19.505], [7.101, 1.725, 19.911], [5.391, 6.973, 18.064], [5.215, 1.669, 18.024], [7.152, 6.991, 19.942], [7.197, 3.03, 18.324], [3.659, 0.592, 23.589], [1.909, 8.332, 21.827], [3.555, 9.71, 19.594], [5.41, 5.808, 21.633], [1.914, 5.666, 19.49], [3.659, 1.967, 22.119], [8.909, 3.077, 21.83], [5.409, 4.551, 23.215], [7.156, 3.402, 23.644], [3.658, 7.218, 22.116], [0.185, 3.176, 17.673], [7.158, 8.65, 23.641], [2.59, 4.464, 15.595], [7.111, 2.034, 16.464], [0.16, 3.399, 23.644], [0.168, 1.611, 20.07], [5.41, 9.8, 23.218], [8.911, 8.329, 21.826], [0.156, 5.84, 23.594], [8.962, 0.383, 19.529], [3.669, 7.004, 19.949], [8.912, 5.801, 21.634], [1.805, 0.477, 19.478], [1.903, 5.806, 21.636], [3.66, 3.401, 23.644], [9.046, 1.88, 18.162], [0.216, 8.172, 17.968], [0.159, 7.212, 22.12], [8.752, 4.431, 17.594], [5.466, 5.599, 19.56], [0.14, 9.682, 19.393], [0.16, 8.648, 23.646], [7.158, 5.843, 23.586], [8.076, 7.205, 13.505], [1.909, 4.55, 23.218], [7.158, 1.964, 22.12], [0.186, 4.427, 19.346], [2.17, 4.478, 17.71], [0.16, 1.964, 22.118], [5.409, 3.084, 21.824], [-0.033, 7.612, 16.038], [5.499, 4.163, 18.161], [1.822, 1.965, 18.072], [5.412, 0.558, 21.637], [8.909, 4.549, 23.218], [0.157, 0.589, 23.59], [8.675, 9.757, 17.612], [8.729, 5.524, 12.569], [6.96, 8.56, 14.447], [10.001, 2.994, 14.308], [8.772, 9.679, 14.63], [0.079, 8.95, 13.61], [7.218, 7.717, 16.166], [7.316, 4.468, 19.816], [-0.002, 2.282, 10.361], [3.251, 8.464, 15.86], [1.944, 7.123, 18.053], [3.744, 8.225, 18.236], [8.807, 4.712, 14.339], [3.588, 0.498, 15.901], [5.098, 1.73, 15.83], [3.959, 3.268, 16.378], [0.542, 4.158, 15.788], [1.885, 9.702, 17.538], [8.57, 0.649, 16.072], [8.881, 6.198, 16.0], [10.18, 1.818, 15.963], [1.288, 10.054, 14.91], [5.716, 2.45, 14.014], [10.152, 4.056, 12.211]]}, "notes_on_the_results": {"known_limit": "Where our DFT code holds a lanthanide's 4f shell in the core, it uses pslibrary's PAW files with an added f projector. That projector was set by agreement with VASP, so a repeat in VASP isn't wholly independent. "}, "run_times": ["melt and quench of 2 cells with the learned potential PET-MAD, 64 runs (167 atoms): 2,020 to 5,222 s each on 4 vCPUs (AMD EPYC, Intel Xeon).", "r²SCAN relaxation in our DFT code, 128 runs (167 atoms): 122 to 805 s each on 16 vCPUs (AMD EPYC, Intel Xeon).", "HSE06 single point in our DFT code, 4 runs (167 atoms): 458 to 646 s each on 16 vCPUs (AMD EPYC)."]}